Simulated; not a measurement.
{"step": "NH3* + O* → NH2* + OH*", "face": "δ-Ni₂Si(100)", "about": "Part of a network of reactions for the thermal atomic layer deposition of Ni2Si on itself. The slab was cut from the crystal at rev-vdW-DF2's lattice (a = 5.016, b = 3.715, c = 7.040 Å), and is 6.9 Å thick, with its lowest 44% of atoms held and Ni outermost. In rev-vdW-DF2 it had the lowest surface energy, by only 1 to 3%, of 57 endings of 9 low-index faces that aren't polar, each in its smallest cell, at chemical potentials midway between those of the film's equilibria with its two neighbouring solids. In rev-vdW-DF2's tests of this slab with Cl, CO and an adatom, a finer k-mesh than the energies' moved an energy of adsorption by up to 0.007 eV (0.5%), a wider cell (where the site was the same) by 0.009 eV (0.7%), and more held layers by 0.07 eV (5.0%), where the percentages are of those energies' mean size. The film is taken to be this form of the crystal, though it may grow in another, or be amorphous.", "method": "Plane-wave PAW DFT in our DFT code. rev-vdW-DF2 made the structures and vibrations, from starts that learned potentials proposed, and r²SCAN+rVV10, optB88-vdW and RPBE are single points on those structures. optB88-vdW is close kin to rev-vdW-DF2, so their agreement shows little, and RPBE has no dispersion, so it binds large fragments too weakly. A star marks what is adsorbed. Each fragment is alone in its cell on a clean face, where a film that grows is crowded and rough. Energies are electronic, with no zero-point energy unless they say so. The slab is Ni48Si24, with its lowest 32 atoms held, in a cell of 1.05 nm² by 22.5 Å, with a dipole correction. Its k-mesh is 2×2 shifted for structures and 3×3 for energies, which are extrapolated from a Gaussian smearing of 0.2 eV. Each energy had a search for lower electronic states. rev-vdW-DF2's also tested for a magnet, and the other methods have spin only where it found one. Wavenumbers are with the slab held still, so by the reduced mass the stretch of a bond to one of its atoms is too low, by up to about half where that atom is much the lighter. Reactants and products are each at their lowest found, and apart, from runs that aren't among those timed here. Atoms count as bonded within 1.22 times the sum of their covalent radii plus 0.1 Å, and hollows of different stacking aren't told apart.", "search": "The learned potential PET-MAD began 18 scans and 40 guesses with the bonds half made, and refined the lowest, which it also tried at 24 other places. Another learned potential climbed from 32 copies of the lowest tops. DFT tried 3 of the lowest paths, and a lower one may exist. Moves between sites and conformers are taken to be faster than the step. One calculator jumped between all these structures, which is the likely cause of any warning on its trajectory's energy.", "known_errors": ["Against 15 barriers of small molecules on Ru, Rh, Ir and NiAl, derived from measurements (three are those of functionals that match molecular beams, one of them RPBE), the mean absolute error was 0.41 eV (46% of the mean size) in rev-vdW-DF2, 0.50 (55%) in r²SCAN+rVV10, 0.35 (39%) in optB88-vdW and 0.16 (18%) in RPBE. On average rev-vdW-DF2 put the 7 from the gas 0.56 eV (77%) too low, the 5 splittings on the surface 0.29 eV (31%) too low and the 3 recombinations 0.28 eV (22%) too high. In rev-vdW-DF2, 29 differences between them of over 0.2 eV (0.87 on average) were 58% off, and 86% had the right sign. So rev-vdW-DF2 missed our pass mark (0.2 eV and 25%, with differences under 50% off and 85% right in sign). RPBE met it. Trends between faces are barely tested. No measured case had a halogen, a precursor or a large ligand, or was on Mo or a silicide.", "A random 162 steps were searched again on PET-MAD alone, about three times as hard and from another seed. In rev-vdW-DF2 its top was over 0.1 eV lower (about 14% of a typical barrier) in 24, and that much higher in 11. Only 10 of the lower ones were converged saddles that lead to the products, and those were at most 0.5 eV lower.", "As a test of the program alone, VASP made r²SCAN+rVV10 single points on the same structures for 1099 steps of smaller fragments without spin. Its barriers differed from our DFT code's by a mean 0.004 eV (0.6% of their mean size), and by at most 0.03."], "outcome": "The top is a saddle that was converged on DFT's forces, with a negative curvature along its mode. DFT relaxations from its two sides gave the structures before and after it. Those could stop at 0.05 eV/Å, so either may be a shelf and no true minimum.", "top_above_the_reactants_eV": {"rev-vdW-DF2": 0.68, "r²SCAN+rVV10": 0.79, "optB88-vdW": 0.68, "RPBE": 0.87, "range": "0.19 eV, 25% of their mean size (0.11 eV without RPBE)"}, "reaction_energy_eV": {"rev-vdW-DF2": 0.04, "r²SCAN+rVV10": -0.01, "optB88-vdW": 0.08, "RPBE": 0.19, "range": "0.20 eV, of values near zero (0.09 eV without RPBE)", "signs": "too near zero to tell"}, "rates": {"about": "By transition-state theory, at kT/h over the highest in free energy of the top and the two sides, with no tunnelling, diffusion or count of equivalent paths. Where two fragments meet, a constant is per site, and is to be multiplied by both coverages. The adsorbate's atoms vibrate harmonically on a rigid slab, with imaginary modes and those under 50 cm⁻¹ raised to that, which understates the entropy of what is loosely bound.", "°C": [200, 300, 400], "forward": {"rev-vdW-DF2_zero_point_change_to_the_top_eV": -0.14, "rev-vdW-DF2_prefactor_over_the_top_at_300_°C_per_s": "2.9e+11", "log10_rate_constant_per_s": {"rev-vdW-DF2": [5.7, 6.7, 7.4], "r²SCAN+rVV10": [4.5, 5.7, 6.6], "optB88-vdW": [5.6, 6.6, 7.3], "RPBE": [3.6, 5.0, 5.9], "range": [2.1, 1.7, 1.5], "range_without_RPBE": [1.2, 1.0, 0.8]}}, "backward": {"rev-vdW-DF2_zero_point_change_to_the_top_eV": -0.12, "rev-vdW-DF2_prefactor_over_the_top_at_300_°C_per_s": "4.4e+12", "log10_rate_constant_per_s": {"rev-vdW-DF2": [7.0, 8.0, 8.7], "r²SCAN+rVV10": [5.4, 6.6, 7.5], "optB88-vdW": [7.4, 8.3, 9.0], "RPBE": [6.6, 7.7, 8.4], "range": [2.0, 1.7, 1.5], "range_without_RPBE": [2.0, 1.7, 1.5]}}}, "in_rev-vdW-DF2": {"apart": {"NH3*": "N to 1 Ni", "O*": "O to 1 Ni and 1 Si", "NH2*": "N to 1 Ni and 1 Si", "OH*": "O to 1 Ni and 1 Si"}, "along_the_path": {"before": {"eV_against_the_top_on_the_structures_mesh": -0.22, "parting_N1–H2_Å": 1.06, "forming_H2–O5_Å": 1.83, "bonded": "N to 1 Si; O to 1 Ni and 1 Si"}, "top": {"eV_against_the_top_on_the_structures_mesh": 0.0, "parting_N1–H2_Å": 1.36, "forming_H2–O5_Å": 1.19, "bonded": "N to 1 Si; O to 1 Ni and 1 Si"}, "after": {"eV_against_the_top_on_the_structures_mesh": -0.08, "parting_N1–H2_Å": 2.0, "forming_H2–O5_Å": 1.0, "bonded": "N to 1 Si; O to 1 Ni and 1 Si"}}, "at_the_top": {"bonds_to_the_slab_Å": {"N1–Si(s)": [1.89], "O5–Si(s)": [1.7], "O5–Ni(s)": [1.98]}, "own_bonds_Å": {"N1–H3": 1.03, "N1–H4": 1.03, "H2–O5": 1.19}, "bader_charge_e": -1.42, "bader_charges_e": {"N1": -1.35, "H2": 0.56, "H3": 0.36, "H4": 0.37, "O5": -1.35}, "work_function_eV": {"clean": 4.95, "with_it": 4.55}, "d_band_centre_of_the_bonded_atoms_when_clean_eV": -1.33, "largest_move_of_a_slab_atom_Å": 0.3, "wavenumbers_cm-1": "892i 153 205 296 446 471 599 642 773 804 1361 1464 1508 3305 3399", "structure_Å": "N1 0.00 0.00 1.32; H2 1.22 -0.60 1.20; H3 0.03 0.75 2.02; H4 -0.66 -0.72 1.64; O5 2.23 -1.17 0.93; Si(s) -0.36 0.60 -0.43; Si(s) 2.08 -1.85 -0.62; Ni(s) 3.67 -0.10 0.09"}}, "run_times": ["a search for a fragment's poses with the learned potential PET-MAD (76 atoms): 81 s on 16 vCPUs (AMD EPYC).", "a search for a step's saddles with the learned potential PET-MAD (77 atoms): 893 s on 16 vCPUs (AMD EPYC).", "rev-vdW-DF2 search for a saddle and its ends in our DFT code, with the learned potential PET-MAD choosing the steps (77 atoms): 498 s on 16 vCPUs (AMD EPYC).", "rev-vdW-DF2 relaxation of a slab in our DFT code (72 atoms): 23 s on 16 vCPUs (AMD EPYC).", "rev-vdW-DF2 single point on a slab in our DFT code, with a search for lower electronic states, 3 runs (72 to 77 atoms): 21 to 219 s each on 16 vCPUs (AMD EPYC).", "r²SCAN+rVV10 single point on a slab in our DFT code, with a search for lower electronic states, 2 runs (72 to 77 atoms): 89 to 218 s each on 16 vCPUs (AMD EPYC, Intel Xeon).", "optB88-vdW single point on a slab in our DFT code, with a search for lower electronic states, 2 runs (72 to 77 atoms): 32 to 45 s each on 16 vCPUs (AMD EPYC).", "RPBE single point on a slab in our DFT code, with a search for lower electronic states, 2 runs (72 to 77 atoms): 26 to 91 s each on 16 vCPUs (AMD EPYC, Intel Xeon).", "searches for saddles and their ends with a learned potential, and not DFT (77 atoms): 23 s on one shared H100.", "rev-vdW-DF2 force constants of an adsorbate by finite differences in our DFT code (77 atoms): 774 s on 16 vCPUs (Intel Xeon)."]}